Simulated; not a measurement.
{"formula": "CaH2", "space_group": "Pnma", "property": "relaxed structure and ground state", "method": {"name": "optB88-vdW", "program": "VASP 6.6.1", "in_general": "The crystal is relaxed with density functional theory in VASP, a plane-wave PAW code, using optB88-vdW, a nonlocal van der Waals functional, with spin. DFT starts from a learned potential's guess (PET-MAD or PET-OMat) where that lies near the starting structure, and from the starting structure too where the guess goes far. A few collinear magnetic orders are tried wherever a moment survives, and the relaxation keeps the starting symmetry unless such an order lowers it. All this is at 0 K, for perfectly ordered crystals, without zero-point energy, spin–orbit coupling or a Hubbard U. VASP gives the energies, forces and stresses, and our own optimiser moves the atoms and the cell, with the stress corrected for the finite cutoff."}, "values": {"volume_Å3_per_atom": 11.63, "density_g_per_cm3": 2.0, "formation_energy_eV_per_atom": -0.703, "band_gap_eV": 3.2, "least_direct_gap_eV": 3.87, "magnetic_order": "none"}, "structure": {"cell": {"a": 5.854, "b": 3.536, "c": 6.74}, "sites": [["Ca", "4c", 0.2397, 0.25, 0.1112], ["H", "4c", 0.3556, 0.25, 0.4276], ["H", "4c", 0.4736, 0.25, 0.8245]], "relaxed_in": "optB88-vdW", "starting_structure": "a measured one from the Crystallography Open Database", "before_relaxation": {"space_group": "Pnma", "cell": {"a": 5.97, "b": 3.602, "c": 6.834}, "sites": [["Ca", "4c", 0.2396, 0.25, 0.1099], ["H", "4c", 0.362, 0.25, 0.428], ["H", "4c", 0.471, 0.25, 0.828]]}}, "measured": ["Measured at 150 K: a = 5.970 Å, b = 3.602 Å and c = 6.834 Å (Lang et al., Journal of the American Chemical Society, 2010; COD 4103660). The relaxed volume is 5.1% smaller. In the measured cell, the relaxed fractional coordinates put every atom within 0.04 Å of its measured place."], "notes_on_the_results": {"notes": ["Relaxed CaH₂: space group Pnma, 12 atoms in the primitive cell, 11.63 Å³ per atom, 2.00 g/cm³", "Neighbours: Ca has 9 H at 2.23 to 2.60 Å. H1 has 4 Ca (2 at 2.23, 1 at 2.24 and 1 at 2.26 Å). H2 has 5 Ca (1 at 2.37, 2 at 2.48 and 2 at 2.60 Å). The shortest Ca–Ca distance is 3.47 Å.", "Formation energy: −0.703 eV per atom, from fcc Ca (space group Fm-3m) and H₂ molecules.", "Magnetism: no moments survive from a start with parallel spins.", "Band gap (optB88-vdW): 3.20 eV, indirect, from a point near k = (0.33, 0, 0) to a point near k = (0.43, 0.38, 0). The least direct gap is 3.87 eV, at a point near k = (0.19, 0, 0.31). Here k is in the reciprocal axes of the conventional cell."]}, "run_times": {"this_calculation": ["VASP, optB88-vdW single point, 2 runs (12 atoms): 29 s (45 k-points, spin-polarised, light settings) and 54 s (144 k-points) on 16 vCPUs (AMD EPYC).", "The learned potential PET-OMat, finite-difference Hessian to precondition DFT's relaxation (12 atoms): 12 s on 4 vCPUs (AMD EPYC).", "VASP, optB88-vdW relaxation (12 atoms, 45 k-points, 3 steps): 59 s on 16 vCPUs (AMD EPYC).", "VASP, optB88-vdW single point with band energies (12 atoms, 60 k-points, bands at 140 k-points): 98 s on 16 vCPUs (AMD EPYC).", "Together these used 65 vCPU-minutes."]}}